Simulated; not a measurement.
{"formula": "FeSi", "space_group": "P2_13", "property": "relaxed structure and ground state", "method": {"name": "PBE0", "program": "dft", "in_general": "The crystal is relaxed with density functional theory in a plane-wave PAW code, using PBE0, a hybrid functional with a quarter of exact exchange, with spin. DFT starts from a learned potential's guess (PET-MAD or PET-OMat) where that lies near the starting structure, and from the starting structure too where the guess goes far. A few collinear magnetic orders are tried wherever a moment survives, and the relaxation keeps the starting symmetry unless such an order lowers it. All this is at 0 K, for perfectly ordered crystals, without zero-point energy, spin–orbit coupling, a Hubbard U or long-range dispersion forces. Here r²SCAN relaxes each crystal first and searches its magnetic orders. PBE0 then relaxes it again on a coarser k-mesh, and its energy is corrected to the usual mesh by the change that r²SCAN shows between the two. In HSE06, where we tested it, that leaves an error of about 2 meV per atom in an insulator, and up to 20 in a metal. Where both functionals give a crystal no moments and a gap of over 0.15 eV, and r²SCAN shows that the coarser mesh displaces its structure, that is corrected in the same way."}, "caution": "Some of these results are doubtful; see the notes after them.", "values": {"volume_Å3_per_atom": 11.35, "density_g_per_cm3": 6.14, "formation_energy_eV_per_atom": -0.121, "band_gap_eV": 0.98, "least_direct_gap_eV": 1.02, "magnetic_order": "antiferromagnetic", "net_spin_moment_μB_per_formula_unit": 0.0, "largest_atomic_spin_moment_μB": 2.01}, "structure": {"cell": {"a": 4.495}, "sites": [["Fe", "4a", 0.1114, 0.1114, 0.1114], ["Si", "4a", 0.4037, 0.4037, 0.4037]], "relaxed_in": "PBE0", "starting_structure": "a calculated one from the Materials Project", "before_relaxation": {"space_group": "P2_13", "cell": {"a": 4.402}, "sites": [["Fe", "4a", 0.1131, 0.1131, 0.1131], ["Si", "4a", 0.4087, 0.4087, 0.4087]]}}, "notes_on_the_results": {"notes": ["Relaxed FeSi: space group P2_13, 8 atoms in the primitive cell, 11.35 Å³ per atom, 6.14 g/cm³", "Neighbours: Fe has 7 Si (1 at 2.28, 3 at 2.37 and 3 at 2.50 Å) and 6 Fe at 2.76 Å. Si has 7 Fe (1 at 2.28, 3 at 2.37 and 3 at 2.50 Å). The shortest Si–Si distance is 2.78 Å.", "Formation energy: −0.121 eV per atom, from ferromagnetic bcc Fe (space group Im-3m) and Si (space group Fd-3m).", "Magnetism: antiferromagnetic, with no net moment. Spins are opposed in 1/3 of the Fe–Fe pairs at 2.76 Å. The moments within atomic spheres, whose radii are about 0.4 of each atom's shortest bond and so grow with it, are Fe ±2.01 and ±1.88; Si ±0.10 and 0.00 μB. r²SCAN searched the magnetic orders from 14 collinear starts, and its best with opposed spins was then relaxed in PBE0, as were parallel spins. In PBE0 it lies 98 meV per Fe below them, give or take 40 on these k-meshes. So that difference isn't given as the energy between orders. In r²SCAN itself, the best order with opposed spins lies 1.9 meV per Fe below parallel spins.", "The d or f electrons can settle in several states. Started with a U on them, they end 59 meV per atom lower than from the usual start, before PBE0 moves any atom, and that state is given. The U itself isn't in the result.", "This state strains the crystal by up to 2.3% and shifts atoms by up to 0.09 Å, which is averaged out in the structure above.", "PBE0 began from r²SCAN's result, and ran on a coarser k-mesh. r²SCAN makes this crystal a metal, unlike PBE0, so it can't correct the energy for that mesh, which may leave it off by a few meV per atom.", "r²SCAN had relaxed the crystal to 10.97 Å³ per atom.", "Band gap (PBE0): 0.98 eV, indirect. The least direct gap is 1.02 eV. That is in the zone of the magnetic cell, which is twice as large as the crystal's primitive cell and folds its bands. On this structure r²SCAN has no gap."]}, "run_times": {"this_calculation": ["r²SCAN single point, 10 runs: from 9 s (8 atoms, 1,024 k-points) to 1.9 min (16 atoms, 64 k-points, spin-polarised) on 4 vCPUs, summing to 7.5 min.", "r²SCAN single point, 16 runs (spin-polarised): from 12 s (8 atoms, 432 k-points, light settings) to 2.2 min (16 atoms, 216 k-points, light settings) on 16 vCPUs, summing to 19 min.", "r²SCAN relaxation, 9 runs (spin-polarised): from 19 s (8 atoms, 432 k-points, 6 steps) to 6.3 min (16 atoms, 180 k-points, 10 steps) on 16 vCPUs (Intel Xeon), summing to 28 min.", "r²SCAN relaxation (8 atoms, 432 k-points, 6 steps): 95 s on 4 vCPUs (Intel Xeon).", "PBE0 single point, 10 runs: from 23 s (8 atoms, 128 k-points) to 29 min (16 atoms, 64 k-points, spin-polarised) on 16 vCPUs, summing to 62 min.", "PBE0 relaxation, 2 runs (spin-polarised): 3.5 min (8 atoms, 128 k-points, 5 steps) and 27 min (16 atoms, 64 k-points, 6 steps) on 16 vCPUs (AMD EPYC).", "r²SCAN single point with band energies (16 atoms, 504 k-points, bands at 344 k-points, spin-polarised): 2.3 min on 16 vCPUs (AMD EPYC).", "PBE0 single point with band energies (16 atoms, 72 k-points, bands at 5 k-points, spin-polarised): 11 min on 16 vCPUs (AMD EPYC).", "Together these used 41 vCPU-hours."]}}